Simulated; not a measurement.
{"formula": "Sc2CrAuC", "space_group": "P4/mmm", "property": "electric field gradients and quadrupole couplings", "method": {"name": "r²SCAN", "program": "dft", "known_error": "These runs use the DFT code's usual PAW data, as the ground state did."}, "notes": ["The gradients are for atoms at rest. Vzz is the tensor's principal value of largest size. A coupling is the size of eQVzz/h, for the isotope's tabulated quadrupole moment Q (Stone, IAEA, INDC(NDS)-0833, 2021).", "Spin–orbit coupling is left out, which can move the gradients at and beside Au. In our tests it moved some heavy elements' by next to nothing, and Bi's in Bi₂Se₃ by over half.", "The gradients are those of the magnetic state, whose order, uneven filling of the orbitals or slight distortion can give a site a gradient or an asymmetry that the structure's symmetry forbids. Where it makes a site's atoms differ, the largest is given. An NQR line leaves out the hyperfine field of that order, which would split it.", "The remaining notes are on the crystal's structure and ground state.", "r²SCAN puts the magnetic metals Cr, Fe and Co too low in energy beside many of their compounds, so one that has been made can seem unstable, most of all where that element is among its competing phases.", "r²SCAN can give a metal moments that are too large, or that the real one lacks, and can choose the wrong order."], "caution": "Some of these results are doubtful; see the notes after them.", "values": {"sites": {"Sc": {"Vzz_1e21_V_per_m2": -7.49, "asymmetry": 0.13, "isotope": "45Sc", "quadrupole_coupling_size_MHz": 39.9, "highest_NQR_line_MHz": 8.53}, "Cr": {"Vzz_1e21_V_per_m2": -15.3, "asymmetry": 0.0, "isotope": "53Cr", "quadrupole_coupling_size_MHz": 55.5, "highest_NQR_line_MHz": 27.8}, "Au": {"Vzz_1e21_V_per_m2": 16.9, "asymmetry": 0.0, "Vzz_axis": "along c", "isotope": "197Au", "quadrupole_coupling_size_MHz": 223, "highest_NQR_line_MHz": 112}, "C": {"Vzz_1e21_V_per_m2": -2.07, "asymmetry": 0.0}}}, "structure": {"cell": {"a": 4.574, "c": 3.855}, "sites": [["Sc", "2e", 0, 0.5, 0.5], ["Cr", "1a", 0, 0, 0], ["Au", "1c", 0.5, 0.5, 0], ["C", "1b", 0, 0, 0.5]], "relaxed_in": "r²SCAN", "starting_structure": "a calculated one from the Alexandria database"}, "ground_state": {"method": "r²SCAN", "program": "dft", "energy_above_hull_meV_per_atom": 21, "magnetic_order": "ferromagnetic"}, "notes_on_the_results": {"notes": ["By Löwdin's projections in the DFT code, Au's d orbitals hold 9.60 electrons, and dxy + dx²−y² − (dxz + dyz)/2 − dz² is +0.01, with z along the axis of Vzz. These counts move charge from anions to cations, so they compare only between sites with like neighbours, and to about 0.03 electron. A positive imbalance makes Vzz more positive, but uneven p orbitals, which aren't counted, often outweigh it.", "The gradient at Au is less sure than the known error says. Those of linear gold(I) were 11 to 38% too small, and those of square-planar gold(III) up to 1.9 mm/s off, most of all where the measured one is near zero.", "At Sc, Cr and C, a coarser mesh of k-points may change the gradient by up to a quarter, or by 0.04 × 10²¹ V/m² where it is small."]}, "run_times": {"this_property": ["r²SCAN single point with electric field gradients (5 atoms, 4,732 k-points, spin-polarised): 2.0 min on 4 vCPUs (Intel Xeon).", "r²SCAN single point with electric field gradients on a coarser k-mesh as a check (5 atoms, 2,156 k-points, spin-polarised): 81 s on 4 vCPUs (Intel Xeon).", "r²SCAN single point (5 atoms, 1,134 k-points, spin-polarised): 41 s on 4 vCPUs (AMD EPYC).", "Together these used 16 vCPU-minutes."]}}